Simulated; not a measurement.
{"formula": "C8H14Cl2N2O2Pd", "space_group": "P-1", "property": "refractive index and optical absorption", "method": {"name": "r²SCAN+rVV10 by independent particles, moved to HSE06's gap, without excitons, local fields, phonons or spin–orbit coupling", "program": "dft", "known_error": "In our tests on three crystals of molecules or rare-gas atoms the refractive index was 6 to 9% too high, partly because their relaxed cells are denser than the measured ones."}, "notes": ["If this gap lies between the filled and the empty d levels of Pd, excitations within that shell can absorb light far below it.", "The onsets rest on HSE06's gap, which is too narrow in such crystals, and leave out excitons, which lower a real edge and so take back much of that error, or reverse it. In our two tests, that gap lay 0.3 and 0.4 eV above the measured edge of absorption.", "Coordinates of k are in the reciprocal axes of the conventional cell.", "The remaining notes are on the crystal's structure and ground state.", "In a crystal of molecules, the gap in r²SCAN+rVV10 was typically 35 to 45% narrower than by G₀W₀ in our tests."], "structure": {"cell": {"a": 7.353, "b": 8.4, "c": 9.39, "alpha": 85.25, "beta": 81.33, "gamma": 84.96}, "sites": [["N", "2i", 0.0911, 0.7727, 0.0551], ["N", "2i", 0.3926, 0.2888, 0.5546], ["H", "2i", 0.0241, 0.2667, 0.7266], ["H", "2i", 0.0371, 0.4103, 0.171], ["H", "2i", 0.0884, 0.0568, 0.5829], ["H", "2i", 0.1484, 0.3386, 0.8543], ["H", "2i", 0.1823, 0.5029, 0.2699], ["H", "2i", 0.1697, 0.2952, 0.4372], ["H", "2i", 0.2834, 0.9506, 0.4896], ["H", "2i", 0.369, 0.8609, 0.8582], ["H", "2i", 0.3193, 0.6966, 0.7688], ["H", "2i", 0.3775, 0.1953, 0.3561], ["H", "2i", 0.3693, 0.8526, 0.2145], ["H", "2i", 0.414, 0.1819, 0.8919], ["H", "2i", 0.4764, 0.6536, 0.2097], ["H", "2i", 0.497, 0.6711, 0.88], ["Pd", "1a", 0, 0, 0], ["Pd", "1h", 0.5, 0.5, 0.5], ["C", "2i", 0.0115, 0.3247, 0.8276], ["C", "2i", 0.108, 0.5172, 0.177], ["C", "2i", 0.2268, 0.6847, 0.9926], ["C", "2i", 0.2356, 0.0592, 0.5439], ["C", "2i", 0.2894, 0.2155, 0.4582], ["C", "2i", 0.3623, 0.7317, 0.8679], ["C", "2i", 0.4071, 0.1937, 0.6673], ["C", "2i", 0.4992, 0.2203, 0.7912], ["O", "2i", 0.2457, 0.5331, 0.0472], ["O", "2i", 0.3285, 0.0558, 0.672], ["Cl", "2i", 0.1464, 0.0934, 0.1734], ["Cl", "2i", 0.2053, 0.6257, 0.5279]], "relaxed_in": "r²SCAN+rVV10", "starting_structure": "a measured one from the Crystallography Open Database"}, "values": {"refractive_index_at_long_wavelengths": 1.71, "electronic_permittivity": 2.94, "refractive_index_at_589_nm": 1.74, "refractive_index_at_589_nm_by_polarisation": {"at 44° from c": 1.71, "at 47° from b": 1.73, "at 43° from b": 1.79}, "birefringence_at_long_wavelengths": 0.069, "birefringence_at_589_nm": 0.078, "abbe_number": 36, "onset_of_direct_absorption_at_1_per_μm_eV": 4.18, "onset_above_band_gap_eV": 0.08, "onset_of_direct_absorption_at_10_per_μm_eV": 5.18, "direct_absorption_at_589_nm_per_μm": 0, "efficiency_of_an_ideal_solar_cell_0.5_μm_thick_by_direct_absorption_percent": 0.0}, "ground_state": {"method": "r²SCAN+rVV10", "program": "dft", "energy_above_hull_meV_per_atom": 217, "magnetic_order": "none"}, "notes_on_the_results": {"notes": ["Every transition is moved up by 1.42 eV, which makes the least direct gap 4.11 eV, as in HSE06. That is also its band gap, to within 0.02 eV.", "The transition across r²SCAN+rVV10's least direct gap, at the zone-boundary point k = (0, 0.5, 0.5), is forbidden or nearly so: its Kane energy 2|p|²/m is under 0.01 eV. The first transition at that point whose mean Kane energy is 1 eV or more lies 2.08 eV higher.", "Some polarisation reaches 1 per μm at 4.15 eV, and each has done so by 4.91 eV. But they don't all reach it at once until 5.28 eV.", "Up to 11 eV, the mean ε₂, smoothed by 0.1 eV, has 5 peaks, of which the lowest in energy and the most prominent are 0.84 at 5.3 eV, 5.4 at 6.4 eV, 4.0 at 7.4 eV and 2.8 at 9.8 eV.", "The remaining notes are on the crystal's structure and ground state.", "Its volume ends 6% smaller than in the measured structure from which it began. The calculation leaves out thermal and zero-point expansion."]}, "run_times": {"this_property": ["HSE06 single point with band energies (58 atoms, 3×3×3 k-mesh, bands at 7 k-points): 98 s on 32 vCPUs (Intel Xeon).", "r²SCAN+rVV10 single point with independent-particle optics (58 atoms, 36 k-points, 249 bands, k·p interpolation between the k-points): 1.7 min on 16 vCPUs (Intel Xeon).", "r²SCAN+rVV10 single point with independent-particle optics (58 atoms, 36 k-points, 1 k-point for the optics, 91 empty bands): 25 s on 16 vCPUs (AMD EPYC).", "Together these used 87 vCPU-minutes."]}}